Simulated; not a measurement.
{"formula": "NiPS3", "space_group": "C2/m", "property": "relaxed structure and ground state", "method": {"name": "PBEsol", "program": "dft", "in_general": "The crystal is relaxed with density functional theory in a plane-wave PAW code, using PBEsol, a GGA functional, with spin. DFT starts from a learned potential's guess (PET-MAD or PET-OMat) where that lies near the starting structure, and from the starting structure too where the guess goes far. A few collinear magnetic orders are tried wherever a moment survives, and the relaxation keeps the starting symmetry unless such an order lowers it. All this is at 0 K, for perfectly ordered crystals, without zero-point energy, spin–orbit coupling, a Hubbard U or long-range dispersion forces."}, "values": {"volume_Å3_per_atom": 18.13, "density_g_per_cm3": 3.4, "formation_energy_eV_per_atom": -0.288, "band_gap_eV": 0.4, "least_direct_gap_eV": 0.57, "magnetic_order": "antiferromagnetic", "net_spin_moment_μB_per_formula_unit": 0.0, "largest_atomic_spin_moment_μB": 1.0}, "structure": {"cell": {"a": 5.728, "b": 9.919, "c": 6.649, "beta": 106.29}, "sites": [["Ni", "4g", 0, 0.1665, 0], ["P", "4i", 0.4437, 0, 0.8297], ["S", "4i", 0.2255, 0, 0.2324], ["S", "8j", 0.2514, 0.3245, 0.2314]], "relaxed_in": "PBEsol", "starting_structure": "a calculated one from the Materials Project", "before_relaxation": {"space_group": "C2/m", "cell": {"a": 5.82, "b": 10.084, "c": 6.896, "beta": 106.22}, "sites": [["Ni", "4g", 0, 0.1669, 0], ["P", "4i", 0.4448, 0, 0.8351], ["S", "4i", 0.2305, 0, 0.2293], ["S", "8j", 0.2492, 0.3271, 0.2292]]}}, "notes_on_the_results": {"notes": ["Relaxed NiPS₃: space group C2/m, 10 atoms in the primitive cell, 18.13 Å³ per atom, 3.40 g/cm³", "Neighbours: Ni has 6 S (2 at 2.37 and 4 at 2.38 Å) [NiS₆ octahedron, angles 85 to 98°]. P has 3 S at 2.05 Å and 1 P at 2.17 Å. S1 has 1 P at 2.05 Å and 2 Ni at 2.38 Å. S2 has 1 P at 2.05 Å and 2 Ni at 2.37 and 2.38 Å. The shortest Ni–Ni distance is 3.30 Å.", "The strongest bonds, judged by their lengths, form layers, and the shortest contact between those is P–S at 3.81 Å.", "Formation energy: −0.288 eV per atom, from ferromagnetic fcc Ni (space group Fm-3m), black P (space group Cmce; measured enthalpies usually start from red P or else from white P, which lies higher) and orthorhombic S₈ (space group Fddd).", "Magnetism: antiferromagnetic, with no net moment. Spins are opposed in 1/3 of the Ni–Ni pairs at 3.31 Å. The spins form (010) layers 1.7 to 3.3 Å apart, two up and two down. The moments within atomic spheres, whose radii are about 0.4 of each atom's shortest bond and so grow with it, are Ni ±1.00, S2 ±0.08 μB.", "This is the lowest state found from 24 collinear starts. On one structure close to the final one, rougher runs with fewer k-points give the states these energies in meV per Ni, by the share of Ni–Ni pairs that are opposed: this order (1/3 at 3.31 Å, all at 6.61 Å, none at 6.65 Å and none at 6.67 Å), −145; 1/3 at 3.31 Å, all at 6.61 Å, all at 6.65 Å and half at 6.67 Å, −143; 1/3 at 3.31 Å, all at 6.61 Å, all at 6.65 Å and all at 6.67 Å, −143; all at 3.31 Å, all at 6.61 Å, none at 6.65 Å and all at 6.67 Å, −132; parallel (0.1 μB on Ni), 0. With each relaxed and with the full k-points, this state lies 126 meV per Ni below the state without moments. The list leaves out further states, from −9.2 up. In the list, the state at 0 is a metal.", "Band gap (PBEsol): 0.40 eV, indirect. The least direct gap is 0.57 eV. That is in the zone of the magnetic cell, which is twice as large as the crystal's primitive cell and folds its bands."]}, "run_times": {"this_calculation": ["PBEsol single point, 13 runs (10 atoms): from 6 s (48 k-points, spin-polarised) to 30 s (180 k-points, spin-polarised, light settings) on 4 vCPUs (AMD EPYC), summing to 2.6 min.", "PBEsol single point, 17 runs (20 atoms, spin-polarised, light settings): from 5 s (90 k-points) to 16 s (96 k-points) on 16 vCPUs, summing to 2.9 min.", "PBEsol relaxation, 8 runs: from 10 s (20 atoms, 120 k-points, spin-polarised, 2 steps) to 39 s (10 atoms, 192 k-points, spin-polarised, 13 steps) on 16 vCPUs, summing to 2.4 min.", "PBEsol single point with band energies, 3 runs (20 atoms, 120 k-points, spin-polarised): from 10 s (bands at 20 k-points) to 34 s (bands at 129 k-points) on 16 vCPUs, summing to 60 s.", "Together these used 1.8 vCPU-hours."]}}